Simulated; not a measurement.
{"formula": "CoNb2S6", "space_group": "P-1", "property": "lattice thermal conductivity", "of": {"temperature_K": 600}, "method": {"name": "the phonons' Boltzmann equation with three-phonon, four-phonon and isotope scattering but none by electrons or spins, and wave-like tunnelling between branches, on forces from r²SCAN+rVV10", "program": "The DFT code, phono3py 4.13 and FourPhonon 1.3, with our own scripts for the force constants", "known_error": "In our test on six metals, against the lattice's part in published calculations that have the electrons' scattering, three came within 15% and three were about 2 to 4 times too high, and four carbides and nitrides that we checked for their high values were 4 to 9 times too high."}, "notes": ["The crystal is taken as perfectly ordered, and any mixing of its elements on one kind of site, as in a solid solution, would usually lower the conductivity, and greatly if their masses differ widely.", "The conductivity is a mean over directions, for the perfect lattice as it is at 0 K, whether or not that survives to this temperature.", "The force constants were fitted to the forces in 70 randomly displaced supercells, without the long-range forces of Born charges, which need a gap.", "Across weak bonds the value is the least sure: in three layered crystals, other random supercells moved it by 11 to 24%, and the ratio of the best direction to the worst by up to 37%.", "The forces are those of the antiferromagnetic state that was calculated, at 0 K. Heat that the spins carry is left out, and so is their scattering of phonons. That scattering would lower the lattice's part, above all where the spins are disordered.", "The strongest bonds set the cubic forces' share, which says little of a loosely held atom.", "The carriers' medians are weighted by the heat that each mode carries, and that of the free path needn't be the product of the other two. These medians follow whichever modes still carry the heat, so more scattering can raise them.", "The carriers' speed along a direction is only its part that way, and the figures that name no direction are of the mean.", "Branches are counted from the lowest at each wavevector.", "The phonons' mesh has 405 wavevectors, and a listed mode's share of the heat is that of all its equivalent wavevectors together. The modes nearest Γ also stand for the longer waves that the mesh misses, so their shares, and those of the lowest frequencies, depend on the mesh.", "Tunnelling between branches is in the conductivity, and is left out of the shares of the heat and of the medians.", "An element's sites are numbered in the order in which the structure lists them.", "The heat capacity and the diffusivity too are the vibrations' alone.", "The supercells' electrons are smeared by 0.2 eV, which weakens any anomaly that comes from the Fermi surface.", "Wavevectors q are in the reciprocal axes of the conventional cell.", "The remaining notes are on the crystal's structure and ground state.", "r²SCAN+rVV10 can give a metal moments that are too large, or that the real one lacks, and can choose the wrong order."], "caution": "The crystal's structure or ground state is in some doubt; see the notes after the results.", "structure": {"cell": {"a": 6.145, "b": 6.546, "c": 9.079, "alpha": 101.74, "beta": 95.41, "gamma": 104.41}, "sites": [["Co", "2i", 0.0012, 0.2681, 0.4995], ["Nb", "2i", 0.0802, 0.4533, 0.2092], ["Nb", "2i", 0.0807, 0.9541, 0.2096], ["S", "2i", 0.2103, 0.3484, 0.7247], ["S", "2i", 0.21, 0.8474, 0.7279], ["S", "2i", 0.2218, 0.6878, 0.037], ["S", "2i", 0.2242, 0.1876, 0.0363], ["S", "2i", 0.2967, 0.8013, 0.3854], ["S", "2i", 0.3008, 0.3029, 0.382]], "relaxed_in": "r²SCAN+rVV10", "starting_structure": "a calculated one from the Open Quantum Materials Database"}, "values": {"conductivity_W_per_m_K": 4.3, "conductivity_by_axis_W_per_m_K": {"a": 1.4, "b": 8.6, "c": 3.8}, "principal_conductivities_W_per_m_K": [0.78, 3.7, 8.6], "isotopically_pure_conductivity_W_per_m_K": 4.4, "conductivity_in_100_nm_grains_W_per_m_K": 3.6, "conductivity_by_axis_within_one_100_nm_grain_W_per_m_K": {"a": 1.0, "b": 7.1, "c": 3.2}, "frequency_below_which_heat_is_carried_in_100_nm_grains_cm-1": {"50%": 85, "90%": 204}, "percent_of_heat_by_the_lowest_three_branches_in_100_nm_grains": 44, "lattice_thermal_diffusivity_mm2_per_s": 2.1, "isochoric_heat_capacity_MJ_per_m3_K": 2.1, "heat_carriers": {"median_free_path_nm": 15, "median_speed_km_per_s": 2.7, "median_lifetime_ps": 4.7, "percent_of_heat_capacity_that_carries_half_the_heat": 2.7}, "heat_carriers_along_the_best_direction": {"median_speed_km_per_s": 2.6, "median_lifetime_ps": 3.7, "percent_of_heat_capacity_that_carries_half_the_heat": 2.4}, "heat_carriers_along_the_worst_direction": {"median_speed_km_per_s": 1.6, "median_lifetime_ps": 19, "percent_of_heat_capacity_that_carries_half_the_heat": 0.12}, "frequency_below_which_heat_is_carried_cm-1": {"50%": 76, "90%": 195}, "percent_of_heat_by_frequency_cm-1": {"0 to 25": 8, "25 to 50": 26, "50 to 75": 16, "75 to 100": 18, "100 to 125": 9, "125 to 150": 5, "150 to 175": 4, "175 to 200": 5, "200 to 225": 3, "225 to 250": 2, "over 250": 5}, "percent_of_heat_by_branch": {"1": 17, "2": 18, "3": 16, "4": 5, "5": 7, "6": 8, "7 to 54": 29}, "modes_that_carry_the_most_heat": [{"branch": 3, "at": "q = (0, 1/9, 0)", "equivalent_wavevectors": 2, "frequency_cm-1": 38, "speed_km_per_s": 6.4, "lifetime_ps": 20, "percent_of_heat": 2.1}, {"branch": 3, "at": "q = (1/9, −1/9, 0)", "equivalent_wavevectors": 2, "frequency_cm-1": 39, "speed_km_per_s": 6.4, "lifetime_ps": 19, "percent_of_heat": 2.1}, {"branch": 3, "at": "q = (2/9, −1/9, 0)", "equivalent_wavevectors": 2, "frequency_cm-1": 42, "speed_km_per_s": 5.3, "lifetime_ps": 22, "percent_of_heat": 1.3}, {"branch": 3, "at": "q = (1/9, 1/9, 0)", "equivalent_wavevectors": 2, "frequency_cm-1": 41, "speed_km_per_s": 6.0, "lifetime_ps": 14, "percent_of_heat": 1.1}, {"branch": 2, "at": "q = (1/9, 0, 0)", "equivalent_wavevectors": 2, "frequency_cm-1": 12, "speed_km_per_s": 2.1, "lifetime_ps": 73, "percent_of_heat": 0.9}, {"branch": 3, "at": "q = (1/9, 0, 0)", "equivalent_wavevectors": 2, "frequency_cm-1": 19, "speed_km_per_s": 3.0, "lifetime_ps": 38, "percent_of_heat": 0.9}, {"branch": 1, "at": "q = (1/9, 0, 0)", "equivalent_wavevectors": 2, "frequency_cm-1": 9, "speed_km_per_s": 2.2, "lifetime_ps": 66, "percent_of_heat": 0.9}, {"branch": 3, "at": "q = (0, 0, 1/5)", "equivalent_wavevectors": 2, "frequency_cm-1": 47, "speed_km_per_s": 5.6, "lifetime_ps": 7.0, "percent_of_heat": 0.7}], "heat_capacity_weighted_anharmonic_linewidth_percent_of_frequency": 2.1, "cubic_forces_at_classical_thermal_displacements_percent_of_harmonic": 22, "four_phonon_percent_of_heat_carrying_phonons_scattering": 13, "tunnelling_percent_of_conductivity": 8}, "ground_state": {"method": "r²SCAN+rVV10", "program": "dft", "energy_above_hull_meV_per_atom": 76, "magnetic_order": "antiferromagnetic", "kind_of_order_is_decided_in_this_method": false}, "notes_on_the_results": {"notes": ["The direction of the lowest principal value lies 1° from the normal to b and c.", "In r²SCAN+rVV10 the crystal has no gap, or one of under 0.1 eV. Heat that electrons carry, which is most of a good metal's, is left out, and so is their scattering of phonons. In our test, InAs, InSb and black phosphorus, whose calculated gaps are under 0.1 eV, came within 13% of their measured conductivities. Cu, TiC and θ-TaN came within 15% of the lattice's part in published calculations that have that scattering, but W was 4 times as high. Al was about 2 to 3.5 times as high as published even without it. TiN, HfN, TaC and NbC, which were checked for their high values, were 4 to 9 times as high as published lattice parts.", "The conductivity would be 18% higher without four-phonon scattering, and 6% lower in the relaxation-time approximation.", "Our own correction for the longest sound waves, which phono3py's mesh samples poorly, gives 6% of the conductivity.", "The grains' walls are taken to scatter every phonon. The conductivity in grains includes 0.37 W/(m K) of tunnelling, which was calculated again with the walls' scattering added to the modes' widths. The values by axis within one grain include tunnelling.", "Tunnelling isn't calculated again for the mean values without four-phonon scattering and with one isotope of each element, but is held at 0.36 W/(m K).", "By the fitted force constants, the lowest optical mode at Γ is 58 cm⁻¹, moving the atoms mostly along b, with 88% of its kinetic energy on Co; and the lowest mode of the waves that double the cell, at q = (1/2, 0, 1/2), is 29 cm⁻¹, moving the atoms mostly along b, with 47% of its kinetic energy on Nb (24% on Nb2 and 23% on Nb1), 42% on S and 11% on Co. Under 40 cm⁻¹ the fit can be off by tens of cm⁻¹, and can hide a weak instability. A mode can be low because its atoms are heavy, so these shares needn't show which atom is held most loosely.", "A separate calculation of its harmonic spectrum, by frozen waves, found no imaginary mode at its own wavevectors.", "The remaining notes are on the crystal's structure and ground state.", "The crystal's relaxation began in space group C2/m with 9 atoms in the primitive cell, and didn't keep that symmetry.", "The magnetic order is undecided, since the lowest states are too close to rank with confidence.", "Against the structure on which the magnetic orders were first compared, the lowest one's relaxation strains the crystal by up to 1.5% and shifts atoms by up to 0.12 Å.", "The ground state's bands, in r²SCAN+rVV10, touch or overlap only slightly, and that functional can close a real gap."]}, "run_times": {"this_property": ["Drawing of randomly displaced supercells: 5 s on 4 vCPUs (AMD EPYC).", "r²SCAN+rVV10 single point, 72 runs (spin-polarised): from 2.1 min (108 atoms, 2×2×2 k-mesh) to 28 min (180 atoms, 12 k-points) on 16 vCPUs, summing to 9.8 h.", "r²SCAN+rVV10 single point, 2 runs (180 atoms, 18 k-points, spin-polarised): 9.0 to 12 min each on 32 vCPUs (AMD EPYC).", "phono3py and FourPhonon, phonon Boltzmann transport with three-phonon scattering and randomly sampled four-phonon processes, after a fit of force constants to given forces (18 atoms, 405 three-phonon q-points): 14 min on 16 vCPUs (AMD EPYC).", "Together these used 172 vCPU-hours."]}}